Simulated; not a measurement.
{"formula": "SrSnTeO6", "space_group": "P312", "property": "point defect", "of": {"defect": "Sn on Sr's site"}, "method": {"name": "HSE06 supercell at one k-point, with the atoms held where r²SCAN left them after a search in PBEsol, and corrected for its size", "program": "VASP 6.6.1, with our DFT code for the band gap and the permittivities, and pydefect 0.10.1 for the correction", "known_error": "This sort of defect wasn't checked systematically, but donors' levels deeper than 0.1 eV were 0.3 eV from measured ones on average, and anion vacancies' 0.5 eV."}, "notes": ["Charges from +2 to 0 were calculated, in a supercell of 72 atoms whose images lie 10.6 Å apart. There, at one mean-value k-point, away from Γ, VASP relaxed ten defect structures with PBEsol, and then, with r²SCAN, the best at each charge that the defect held. A relaxation stops, often at its first step in the second functional, once it is predicted to gain under 4 meV more in the first or 8 meV in the second, and that gain is counted. One that runs out of steps may have up to 50 meV left. The size correction (after Kumagai and Oba) uses a static permittivity of 7.1 to 9.5 by axis.", "VASP then ran HSE06 on three of the defect's structures and on the perfect cell, with the atoms held. Those are the states that were stable in r²SCAN or might become so, and the hybrid hasn't tested any other charge. The valence-band top is the perfect cell's highest level, moved by r²SCAN's step from its k-point to the true top, and the gap of 4.6 eV is HSE06's by our DFT code. These values leave out spin–orbit coupling, which hardly changes the ground state's gap.", "Only the nearest neighbours are listed, so longer bonds may be left out.", "The remaining notes are on the crystal's structure and ground state.", "The gap in r²SCAN is typically 20 to 30% too narrow, by our tests."], "caution": "Some of these results are doubtful; see the notes after them.", "values": {"host_band_gap_eV": 4.59, "stable_charges": [2, 0], "further_charges_may_be_stable": true, "transition_levels": [{"charges": "+2/0", "above_valence_band_eV": 2.01, "below_conduction_band_eV": 2.58}]}, "structure": {"cell": {"a": 5.319, "c": 5.368}, "sites": [["Sr", "1a", 0, 0, 0], ["Sn", "1d", "1/3", "2/3", 0.5], ["Te", "1f", "2/3", "1/3", 0.5], ["O", "6l", 0.3847, 0.0186, 0.705]], "relaxed_in": "r²SCAN", "starting_structure": "a calculated one, made by putting other elements into a structure from the Materials Project or the Crystallography Open Database and relaxing it with the learned potential PET-OMat"}, "ground_state": {"method": "r²SCAN", "program": "our DFT code", "energy_above_hull_meV_per_atom": 0, "magnetic_order": "none"}, "notes_on_the_results": {"notes": ["As the Fermi level rises through the gap, the defect's charge goes from +2 to 0. (+2/0) lies 2.01 eV above the valence-band top and 2.58 eV below the conduction-band bottom. It takes more than one electron at once, but there the charge +1 lies 0.07 eV higher, so near that a negative U isn't shown. No negative state was found to be stable in the gap.", "Counting from the valence-band top, the study from r²SCAN's energies, in the same gap, has (+2/0) at 2.17 eV.", "At a charge of +2, it has 6 O at 2.27 Å, where Sr had 6 O at 2.55 Å. At a charge of 0, it has 6 O at 2.50 to 2.53 Å, where Sr had 6 O at 2.55 Å.", "No run was made at a negative charge, since the search stops where PBEsol shows no level of the defect's own for more electrons, so such a state isn't ruled out.", "HSE06 often makes so wide a gap too narrow, by a few tenths of an eV or, in the widest, by over 2 eV, so levels may lie further from one edge or both than is given, and one just inside the true gap may be missed."]}, "run_times": {"this_property": ["Our DFT code, r²SCAN single point (9 atoms, 81 k-points): 8 s on 4 vCPUs (AMD EPYC).", "Our DFT code, HSE06 single point with band energies (9 atoms, 4×4×4 k-mesh, bands at 1 k-point): 14 s on 16 vCPUs (Intel Xeon).", "Our DFT code, r²SCAN single point with band energies (9 atoms, 6×6×6 k-mesh, bands at 4 k-points): 16 s on 4 vCPUs (Intel Xeon Platinum 8259CL).", "Our DFT code, r²SCAN DFPT Γ-point phonons, permittivity and Born charges with their ground state (9 atoms, 81 k-points, further k-points of its own for the field's response): 53 s on 4 vCPUs (Intel Xeon 6975P-C).", "pydefect, finite-size charge corrections, 10 runs: 2 to 3 s each on 4 vCPUs, summing to 25 s.", "Its runs, timed or not, include those on the perfect crystal, and the semilocal search for the defect's structures."]}}